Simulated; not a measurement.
{"formula": "TiVSi2As2", "space_group": "P4mm", "property": "optical response and colour of a metal", "method": {"name": "r²SCAN", "program": "dft", "known_error": "In our tests on 21 metals, its reflectance near 633 nm missed the measured one by 4 percentage points in the median, but by 19 to 28 in copper, TiN and AuAl₂, and in an earlier test by 38 in VN."}, "notes": ["The spectrum is that of independent particles, without local fields or spin–orbit coupling. The free electrons' damping isn't calculated, but taken as 0.1 eV. The transitions between bands are smeared by 0.1 eV, and their lifetimes, which would smooth peaks and dips, are left out.", "A reflectance is a flat surface's at normal incidence, and the colour is that of its mirror reflection in daylight. They and ε are means over polarisations. The film is free-standing and has that mean ε, and the sunlight is AM1.5G. The sphere is far smaller than the wavelength, and a value for a range is a mean over photon energy.", "The lowest plasmon is taken as the first energy at which ε₁ rises through zero with an ε₂ under 2, or under 5 if that zero is sharp. The strongest peak of energy loss can lie far higher. Over 8 eV ε₁ often grazes zero, so the plasmon can be many eV wide, and another zero could have counted. Its energy hasn't been tested against measurement."], "values": {"unscreened_plasma_energy_of_free_electrons_eV": 3.18, "least_unscreened_plasma_energy_over_polarisations_eV": 1.83, "polarisation_of_plasmon_and_onset": "across c", "lowest_plasmon_eV": 20.0, "interband_onset_eV": null, "reflectance_percent": {"450 nm": 53, "550 nm": 52, "633 nm": 52, "650 nm": 51}, "permittivity_at_633_nm": {"ε1": 21, "ε2": 23}, "interband_ε2": {"0.5 eV": 17, "0.75 eV": 20, "1 eV": 21, "1.25 eV": 15, "1.5 eV": 16, "2 eV": 24, "3 eV": 25, "5 eV": 17}, "colour_CIELAB": {"L*": 78, "a*": -1, "b*": -1, "C*": 1}, "sunlight_absorbed_by_an_opaque_piece_percent": 49, "daylight_through_a_10_nm_film_percent": 16, "width_of_hyperbolic_range_eV": 0.0, "absorption_of_a_small_sphere_in_water_um2_per_um3": {"400 to 700 nm": 7.3, "700 to 1350 nm": 3.4}, "mean_interband_ε2_from_800_to_2500_nm": 18}, "structure": {"cell": {"a": 3.424, "c": 7.658}, "sites": [["Ti", "1a", 0, 0, 0], ["V", "1b", 0.5, 0.5, 0.487], ["Si", "2c", 0.5, 0, 0.735], ["As", "1a", 0, 0, 0.3594], ["As", "1b", 0.5, 0.5, 0.1326]], "relaxed_in": "r²SCAN", "starting_structure": "a calculated one from the Open Quantum Materials Database"}, "ground_state": {"method": "r²SCAN", "program": "dft", "energy_above_hull_meV_per_atom": 59, "magnetic_order": "none"}, "notes_on_the_results": {"notes": ["The free electrons' plasma energy is 3.18 eV (3.7 across c and 1.8 along c). The plasmon is given for light polarised across c, where the crystal conducts best. That polarisation's ε₁ first rises through zero at 0.66 eV, but with an ε₂ of 26 that is too damped to count as a plasmon. The lowest zero that is sharp, or has little loss, is the plasmon at 20.00 eV.", "Up to 8 eV, the mean ε₂ of the transitions between bands has a local peak of 28 at 2.5 eV. For light polarised across c, the ε₂ of the transitions between bands is already over 1 at 0.3 eV, the lowest energy that is looked at, so no onset is given. A clear window, in which it stays under 1 just above the plasmon, is looked for only where the plasmon lies under 5 eV.", "At 633 nm, depending on the polarisation, it reflects 50% across c and 55% along c, a contrast of 6 points by the unrounded values.", "Between 0.5 and 5 eV, a small sphere of it in water absorbs with its most prominent peak at 1.12 eV, where its cross-section for each volume is 3.8 μm² per μm³ and ε is 9.1 + 18i for the polarisation that absorbs most. By 5 eV that cross-section has risen further, to 32. The sphere's plasmon needs ε₁ near −3.5 and a small ε₂.", "From 3.66 eV to 4.43 eV, ε₁ is negative for one polarisation and positive for another, and that is the widest of several such stretches. But to count as hyperbolic it has to be larger in size than ε₂ in both, and no such range is 0.05 eV wide. Within that stretch it comes nearest at 4.20 eV, where ε is −1.5 + 18i across c and 5.7 + 21i along c."]}, "run_times": {"this_property": ["r²SCAN single point with independent-particle optics (6 atoms, 648 k-points, 324-point k-mesh for the optics, 70 bands, k·p interpolation between the k-points): 37 s on 4 vCPUs (AMD EPYC)."]}}